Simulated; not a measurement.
{"series": "A free film of a compound in the phase monoclinic (P2₁/c) with (001) faces, 6 layers of cations thick, in a 2×1 cell, at its crystal's own lattice, bare, doped with 1 × (1 Ti for the host's cation) in the cell", "what_changes": "the compound", "about": "These values are gathered from the members' own records, and the series may have further members that aren't given here. A pair of members is compared in the methods that have both. The methods disagree on it if two put it in opposite orders, each by more than any stated margin, and it's otherwise too close to tell if one is within that margin. Signs are counted likewise. A percentage is null where the mean size is within the margin. Agreement between methods doesn't show that they're right.", "quantities": [{"quantity": "the segregation energy from the second to the top layer, in eV for each atom of the first-named dopant", "methods_and_checks": ["Single points, in VASP unless another code is named, on r²SCAN+rVV10 structures that the learned potential PET-MAD searched, at 0 K with static nuclei. One-shot HSE06 is HSE06's energy and levels on r²SCAN+rVV10's orbitals, without self-consistency. Each member is in the lowest form that was found to keep its phase and its dopants' depth, and their sites in those needn't be alike. r²SCAN+rVV10's segregation energies, against 4 estimated from annealed surfaces (Y in ZrO2 and Al2O3, Ca in MgO and Mg in Al2O3): 143% off on average (our mark is 50%), and 3 are too large in size; 4 of 4 have the right sign. This missed our marks. Their trends across dopants, and the solution energies, are unchecked. A search with twice the effort, from another seed, found a lower form, by over 0.05 eV a cell, in 3 of 35 of the dopants' depths that keep their phase. The largest gain was 1.05 eV a cell, or 70% of their mean solution energy."], "members": [{"member": "HfO2", "note": "Its record lists doubts.", "r²SCAN+rVV10": -0.775, "r²SCAN": -0.765, "PBEsol": -0.846, "LDA": -0.89, "one-shot HSE06": -0.859}, {"member": "ZrO2", "note": "Its record lists doubts.", "r²SCAN+rVV10": -0.635, "r²SCAN": -0.614, "PBEsol": -0.662, "LDA": -0.731, "one-shot HSE06": -0.617}, {"member": "Hf0.5Zr0.5O2", "note": "Its record lists doubts.", "r²SCAN+rVV10": -0.705, "r²SCAN": -0.672, "PBEsol": -0.712, "LDA": -0.782, "one-shot HSE06": -0.653}], "agreement": {"margin": 0.03, "all methods": {"on_each_member's_sign": {"agree": 3, "disagree": 0}, "on_each_pair's_order": {"agree": 3, "disagree": 0}}, "r²SCAN against r²SCAN+rVV10": {"on_each_member's_sign": {"agree": 3, "disagree": 0}, "on_each_pair's_order": {"agree": 3, "disagree": 0}, "mean_difference": 0.0213, "mean_absolute_difference_as_percent_of_the_mean_size": 3.0, "mean_absolute_difference_in_changes_between_members_as_percent_of_their_mean_size": 16.4}, "PBEsol against r²SCAN+rVV10": {"on_each_member's_sign": {"agree": 3, "disagree": 0}, "on_each_pair's_order": {"agree": 3, "disagree": 0}, "mean_difference": -0.035, "mean_absolute_difference_as_percent_of_the_mean_size": 5.0, "mean_absolute_difference_in_changes_between_members_as_percent_of_their_mean_size": 45.7}, "LDA against r²SCAN+rVV10": {"on_each_member's_sign": {"agree": 3, "disagree": 0}, "on_each_pair's_order": {"agree": 3, "disagree": 0}, "mean_difference": -0.096, "mean_absolute_difference_as_percent_of_the_mean_size": 13.6, "mean_absolute_difference_in_changes_between_members_as_percent_of_their_mean_size": 27.1}, "one-shot HSE06 against r²SCAN+rVV10": {"on_each_member's_sign": {"agree": 3, "disagree": 0}, "on_each_pair's_order": {"agree": 3, "disagree": 0}, "mean_difference": -0.00467, "mean_absolute_difference_as_percent_of_the_mean_size": 7.3, "mean_absolute_difference_in_changes_between_members_as_percent_of_their_mean_size": 97.1}}}, {"quantity": "the solution energy in the top layer, against the dopants' and the host's own compounds, in eV for each atom of the first-named dopant", "methods_and_checks": ["Single points, in VASP unless another code is named, on r²SCAN+rVV10 structures that the learned potential PET-MAD searched, at 0 K with static nuclei. One-shot HSE06 is HSE06's energy and levels on r²SCAN+rVV10's orbitals, without self-consistency. Each member is in the lowest form that was found to keep its phase and its dopants' depth, and their sites in those needn't be alike. r²SCAN+rVV10's segregation energies, against 4 estimated from annealed surfaces (Y in ZrO2 and Al2O3, Ca in MgO and Mg in Al2O3): 143% off on average (our mark is 50%), and 3 are too large in size; 4 of 4 have the right sign. This missed our marks. Their trends across dopants, and the solution energies, are unchecked. A search with twice the effort, from another seed, found a lower form, by over 0.05 eV a cell, in 3 of 35 of the dopants' depths that keep their phase. The largest gain was 1.05 eV a cell, or 70% of their mean solution energy."], "members": [{"member": "HfO2", "note": "Its record lists doubts.", "r²SCAN+rVV10": -0.641, "r²SCAN": -0.643, "PBEsol": -0.733, "LDA": -0.708, "one-shot HSE06": -0.701}, {"member": "ZrO2", "note": "Its record lists doubts.", "r²SCAN+rVV10": -0.582, "r²SCAN": -0.59, "PBEsol": -0.583, "LDA": -0.56, "one-shot HSE06": -0.592}, {"member": "Hf0.5Zr0.5O2", "note": "Its record lists doubts.", "r²SCAN+rVV10": -0.702, "r²SCAN": -0.687, "PBEsol": -0.808, "LDA": -0.817, "one-shot HSE06": -0.755}], "agreement": {"margin": 0.03, "all methods": {"on_each_member's_sign": {"agree": 3, "disagree": 0}, "on_each_pair's_order": {"agree": 3, "disagree": 0}}, "r²SCAN against r²SCAN+rVV10": {"on_each_member's_sign": {"agree": 3, "disagree": 0}, "on_each_pair's_order": {"agree": 3, "disagree": 0}, "mean_difference": 0.00167, "mean_absolute_difference_as_percent_of_the_mean_size": 1.3, "mean_absolute_difference_in_changes_between_members_as_percent_of_their_mean_size": 19.2}, "PBEsol against r²SCAN+rVV10": {"on_each_member's_sign": {"agree": 3, "disagree": 0}, "on_each_pair's_order": {"agree": 3, "disagree": 0}, "mean_difference": -0.0663, "mean_absolute_difference_as_percent_of_the_mean_size": 10.3, "mean_absolute_difference_in_changes_between_members_as_percent_of_their_mean_size": 87.5}, "LDA against r²SCAN+rVV10": {"on_each_member's_sign": {"agree": 3, "disagree": 0}, "on_each_pair's_order": {"agree": 3, "disagree": 0}, "mean_difference": -0.0533, "mean_absolute_difference_as_percent_of_the_mean_size": 10.6, "mean_absolute_difference_in_changes_between_members_as_percent_of_their_mean_size": 114.2}, "one-shot HSE06 against r²SCAN+rVV10": {"on_each_member's_sign": {"agree": 3, "disagree": 0}, "on_each_pair's_order": {"agree": 3, "disagree": 0}, "mean_difference": -0.041, "mean_absolute_difference_as_percent_of_the_mean_size": 6.4, "mean_absolute_difference_in_changes_between_members_as_percent_of_their_mean_size": 41.7}}}, {"quantity": "the segregation energy from the middle to the top layer, in eV for each atom of the first-named dopant", "methods_and_checks": ["Single points, in VASP unless another code is named, on r²SCAN+rVV10 structures that the learned potential PET-MAD searched, at 0 K with static nuclei. One-shot HSE06 is HSE06's energy and levels on r²SCAN+rVV10's orbitals, without self-consistency. Each member is in the lowest form that was found to keep its phase and its dopants' depth, and their sites in those needn't be alike. r²SCAN+rVV10's segregation energies, against 4 estimated from annealed surfaces (Y in ZrO2 and Al2O3, Ca in MgO and Mg in Al2O3): 143% off on average (our mark is 50%), and 3 are too large in size; 4 of 4 have the right sign. This missed our marks. Their trends across dopants, and the solution energies, are unchecked. A search with twice the effort, from another seed, found a lower form, by over 0.05 eV a cell, in 3 of 35 of the dopants' depths that keep their phase. The largest gain was 1.05 eV a cell, or 70% of their mean solution energy."], "members": [{"member": "ZrO2", "note": "Its record lists doubts.", "r²SCAN+rVV10": -0.855, "r²SCAN": -0.844, "PBEsol": -0.839, "LDA": -0.898, "one-shot HSE06": -0.887}, {"member": "Hf0.5Zr0.5O2", "note": "Its record lists doubts.", "r²SCAN+rVV10": -0.943, "r²SCAN": -0.919, "PBEsol": -1.04, "LDA": -1.118, "one-shot HSE06": -1.041}], "agreement": {"margin": 0.03, "all methods": {"on_each_member's_sign": {"agree": 2, "disagree": 0}, "on_each_pair's_order": {"agree": 1, "disagree": 0}}, "r²SCAN against r²SCAN+rVV10": {"on_each_member's_sign": {"agree": 2, "disagree": 0}, "on_each_pair's_order": {"agree": 1, "disagree": 0}, "mean_difference": 0.0175, "mean_absolute_difference_as_percent_of_the_mean_size": 1.9, "mean_absolute_difference_in_changes_between_members_as_percent_of_their_mean_size": 14.8}, "PBEsol against r²SCAN+rVV10": {"on_each_member's_sign": {"agree": 2, "disagree": 0}, "on_each_pair's_order": {"agree": 1, "disagree": 0}, "mean_difference": -0.0405, "mean_absolute_difference_as_percent_of_the_mean_size": 6.3, "mean_absolute_difference_in_changes_between_members_as_percent_of_their_mean_size": 128.4}, "LDA against r²SCAN+rVV10": {"on_each_member's_sign": {"agree": 2, "disagree": 0}, "on_each_pair's_order": {"agree": 1, "disagree": 0}, "mean_difference": -0.109, "mean_absolute_difference_as_percent_of_the_mean_size": 12.1, "mean_absolute_difference_in_changes_between_members_as_percent_of_their_mean_size": 150.0}, "one-shot HSE06 against r²SCAN+rVV10": {"on_each_member's_sign": {"agree": 2, "disagree": 0}, "on_each_pair's_order": {"agree": 1, "disagree": 0}, "mean_difference": -0.065, "mean_absolute_difference_as_percent_of_the_mean_size": 7.2, "mean_absolute_difference_in_changes_between_members_as_percent_of_their_mean_size": 75.0}}}, {"quantity": "the segregation energy from the middle to the second layer, in eV for each atom of the first-named dopant", "methods_and_checks": ["Single points, in VASP unless another code is named, on r²SCAN+rVV10 structures that the learned potential PET-MAD searched, at 0 K with static nuclei. One-shot HSE06 is HSE06's energy and levels on r²SCAN+rVV10's orbitals, without self-consistency. Each member is in the lowest form that was found to keep its phase and its dopants' depth, and their sites in those needn't be alike. r²SCAN+rVV10's segregation energies, against 4 estimated from annealed surfaces (Y in ZrO2 and Al2O3, Ca in MgO and Mg in Al2O3): 143% off on average (our mark is 50%), and 3 are too large in size; 4 of 4 have the right sign. This missed our marks. Their trends across dopants, and the solution energies, are unchecked. A search with twice the effort, from another seed, found a lower form, by over 0.05 eV a cell, in 3 of 35 of the dopants' depths that keep their phase. The largest gain was 1.05 eV a cell, or 70% of their mean solution energy."], "members": [{"member": "ZrO2", "note": "Its record lists doubts.", "r²SCAN+rVV10": -0.22, "r²SCAN": -0.23, "PBEsol": -0.177, "LDA": -0.167, "one-shot HSE06": -0.27}, {"member": "Hf0.5Zr0.5O2", "note": "Its record lists doubts.", "r²SCAN+rVV10": -0.237, "r²SCAN": -0.247, "PBEsol": -0.328, "LDA": -0.336, "one-shot HSE06": -0.388}], "agreement": {"margin": 0.03, "all methods": {"on_each_member's_sign": {"agree": 2, "disagree": 0}, "on_each_pair's_order": {"agree": 0, "disagree": 0, "too_close_to_tell": 1}}, "r²SCAN against r²SCAN+rVV10": {"on_each_member's_sign": {"agree": 2, "disagree": 0}, "on_each_pair's_order": {"agree": 0, "disagree": 0, "too_close_to_tell": 1}, "mean_difference": -0.01, "mean_absolute_difference_as_percent_of_the_mean_size": 4.4, "mean_absolute_difference_in_changes_between_members_as_percent_of_their_mean_size": null}, "PBEsol against r²SCAN+rVV10": {"on_each_member's_sign": {"agree": 2, "disagree": 0}, "on_each_pair's_order": {"agree": 0, "disagree": 0, "too_close_to_tell": 1}, "mean_difference": -0.024, "mean_absolute_difference_as_percent_of_the_mean_size": 29.3, "mean_absolute_difference_in_changes_between_members_as_percent_of_their_mean_size": null}, "LDA against r²SCAN+rVV10": {"on_each_member's_sign": {"agree": 2, "disagree": 0}, "on_each_pair's_order": {"agree": 0, "disagree": 0, "too_close_to_tell": 1}, "mean_difference": -0.023, "mean_absolute_difference_as_percent_of_the_mean_size": 33.3, "mean_absolute_difference_in_changes_between_members_as_percent_of_their_mean_size": null}, "one-shot HSE06 against r²SCAN+rVV10": {"on_each_member's_sign": {"agree": 2, "disagree": 0}, "on_each_pair's_order": {"agree": 0, "disagree": 0, "too_close_to_tell": 1}, "mean_difference": -0.101, "mean_absolute_difference_as_percent_of_the_mean_size": 44.0, "mean_absolute_difference_in_changes_between_members_as_percent_of_their_mean_size": null}}}, {"quantity": "the solution energy in the middle, against the dopants' and the host's own compounds, in eV for each atom of the first-named dopant", "methods_and_checks": ["Single points, in VASP unless another code is named, on r²SCAN+rVV10 structures that the learned potential PET-MAD searched, at 0 K with static nuclei. One-shot HSE06 is HSE06's energy and levels on r²SCAN+rVV10's orbitals, without self-consistency. Each member is in the lowest form that was found to keep its phase and its dopants' depth, and their sites in those needn't be alike. r²SCAN+rVV10's segregation energies, against 4 estimated from annealed surfaces (Y in ZrO2 and Al2O3, Ca in MgO and Mg in Al2O3): 143% off on average (our mark is 50%), and 3 are too large in size; 4 of 4 have the right sign. This missed our marks. Their trends across dopants, and the solution energies, are unchecked. A search with twice the effort, from another seed, found a lower form, by over 0.05 eV a cell, in 3 of 35 of the dopants' depths that keep their phase. The largest gain was 1.05 eV a cell, or 70% of their mean solution energy."], "members": [{"member": "ZrO2", "note": "Its record lists doubts.", "r²SCAN+rVV10": 0.272, "r²SCAN": 0.254, "PBEsol": 0.256, "LDA": 0.338, "one-shot HSE06": 0.295}, {"member": "Hf0.5Zr0.5O2", "note": "Its record lists doubts.", "r²SCAN+rVV10": 0.241, "r²SCAN": 0.233, "PBEsol": 0.232, "LDA": 0.302, "one-shot HSE06": 0.286}], "agreement": {"margin": 0.03, "all methods": {"on_each_member's_sign": {"agree": 2, "disagree": 0}, "on_each_pair's_order": {"agree": 0, "disagree": 0, "too_close_to_tell": 1}}, "r²SCAN against r²SCAN+rVV10": {"on_each_member's_sign": {"agree": 2, "disagree": 0}, "on_each_pair's_order": {"agree": 0, "disagree": 0, "too_close_to_tell": 1}, "mean_difference": -0.013, "mean_absolute_difference_as_percent_of_the_mean_size": 5.1, "mean_absolute_difference_in_changes_between_members_as_percent_of_their_mean_size": 32.3}, "PBEsol against r²SCAN+rVV10": {"on_each_member's_sign": {"agree": 2, "disagree": 0}, "on_each_pair's_order": {"agree": 0, "disagree": 0, "too_close_to_tell": 1}, "mean_difference": -0.0125, "mean_absolute_difference_as_percent_of_the_mean_size": 4.9, "mean_absolute_difference_in_changes_between_members_as_percent_of_their_mean_size": 22.6}, "LDA against r²SCAN+rVV10": {"on_each_member's_sign": {"agree": 2, "disagree": 0}, "on_each_pair's_order": {"agree": 1, "disagree": 0}, "mean_difference": 0.0635, "mean_absolute_difference_as_percent_of_the_mean_size": 24.8, "mean_absolute_difference_in_changes_between_members_as_percent_of_their_mean_size": 16.1}, "one-shot HSE06 against r²SCAN+rVV10": {"on_each_member's_sign": {"agree": 2, "disagree": 0}, "on_each_pair's_order": {"agree": 0, "disagree": 0, "too_close_to_tell": 1}, "mean_difference": 0.034, "mean_absolute_difference_as_percent_of_the_mean_size": 13.3, "mean_absolute_difference_in_changes_between_members_as_percent_of_their_mean_size": 71.0}}}]}